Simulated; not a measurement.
{"formula": "KSrCoBr5", "space_group": "C2/c", "property": "altermagnetism and spin splitting", "method": {"name": "r²SCAN+U+rVV10 (U = 2.3 eV on Co)", "program": "dft", "known_error": "Its classing of a given order agreed with a second analysis for all 137 antiferromagnets in our tests, so it is as sure as the calculated order and structure."}, "notes": ["These values belong to the calculated collinear order, which may well not be the real one, and another order would have others.", "The remaining notes are on the crystal's structure and ground state.", "In our tests on five chlorides and bromides, the gap in r²SCAN with a U was up to 1.5 eV too narrow.", "r²SCAN+U+rVV10 can choose the wrong magnetic order, or give one to a crystal that really has none."], "caution": "The crystal's structure or ground state is in some doubt; see the notes after the results.", "structure": {"cell": {"a": 9.408, "b": 12.619, "c": 10.285, "beta": 112.63}, "sites": [["K", "4e", 0, 0.3595, 0.25], ["Sr", "4a", 0, 0, 0], ["Co", "4e", 0, 0.6822, 0.25], ["Br", "4e", 0, 0.1086, 0.25], ["Br", "8f", 0.1364, 0.2103, 0.6414], ["Br", "8f", 0.1656, 0.4293, 0.9419]], "relaxed_in": "r²SCAN+U+rVV10 (U = 2.3 eV on Co)", "starting_structure": "a calculated one from the Alexandria database"}, "values": {"is_altermagnet": false, "largest_spin_moment_within_a_sphere_μB": 2.62}, "ground_state": {"method": "r²SCAN+U+rVV10", "program": "dft", "energy_above_hull_meV_per_atom": 66, "magnetic_order": "antiferromagnetic", "kind_of_order_is_decided_in_this_method": false}, "notes_on_the_results": {"notes": ["In the calculated order, spins are parallel out to 5.73 Å, and opposed in all of the Co–Co pairs at 6.90 Å and in all at 7.87 Å. The real crystal's pattern can be another.", "It isn't an altermagnet, since a translation takes one spin's atoms to the other's, which makes the two spins' bands the same at every k-point. None of the orders that were searched is one.", "The remaining notes are on the crystal's structure and ground state.", "The magnetic order is undecided, since the lowest states are too close to rank with confidence.", "The gap depends on the order: in r²SCAN+U+rVV10 and on the same k-points, another state, with a net moment of 3.0 μB per formula unit, has a gap that is 0.07 eV narrower."]}}